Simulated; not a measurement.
{"formula": "In2SiTe", "space_group": "I-42d", "property": "piezoelectric response", "method": {"name": "r²SCAN+rVV10, from the Berry phases and stresses of strained cells, the Born charges and the vibrations at Γ, at 0 K, with the response to a field in r²SCAN", "program": "dft", "known_error": "In our tests of r²SCAN on three crystals like wurtzite, d₃₃ was 2 to 20% from the measured one, and a soft crystal's coefficients, or those whose electrons' and atoms' parts largely cancel, can be much further off."}, "notes": ["The coefficients are the independent ones of one domain, in Voigt's notation, with x along a and y in the plane of a and b. e is for a held strain, and d for a free crystal. Both change sign in the inverted crystal.", "The values leave out spin–orbit coupling.", "The remaining notes are on the crystal's structure and ground state.", "Without spin–orbit coupling, a narrow gap in r²SCAN+rVV10 of a compound of Sb, Te, Hg or Tl can be too wide as well as too narrow.", "With spin–orbit coupling a gap in r²SCAN+rVV10 is usually too narrow, so it needn't be nearer the real one than the gap without."], "caution": "Some of these results are doubtful; see the notes after them.", "values": {"largest_longitudinal_e_C_per_m2": 0.19, "largest_longitudinal_d_pC_per_N": 3.3, "largest_shear_d_pC_per_N": 6.0, "size_of_hydrostatic_d_pC_per_N": 0.0, "largest_longitudinal_g_mV_m_per_N": 24.3, "largest_thickness_coupling_k2_percent": 0.3, "largest_shear_thickness_coupling_k2_percent": 0.7, "largest_clamped_film_e31f_C_per_m2": 0.18, "largest_harvesting_figure_GPa": 0.25, "e_C_per_m2": {"e14": 0.16, "e36": 0.18}, "d_pC_per_N": {"d14": 5.5, "d36": 6.0}, "elastic_constants_GPa": {"C11": 67.0, "C12": 39.5, "C13": 38.3, "C33": 70.1, "C44": 29.1, "C66": 29.7}}, "structure": {"cell": {"a": 6.312, "c": 12.643}, "sites": [["In", "8d", 0.2011, 0.25, 0.125], ["Si", "4a", 0, 0, 0], ["Te", "4b", 0, 0, 0.5]], "relaxed_in": "r²SCAN+rVV10", "starting_structure": "a calculated one from the Alexandria database"}, "ground_state": {"method": "r²SCAN+rVV10", "program": "dft", "energy_above_hull_meV_per_atom": 81, "magnetic_order": "none"}, "notes_on_the_results": {"notes": ["The longitudinal e is largest in size along (x, y, z) = (0.58, 0.58, 0.58), at +0.19 C/m². Of that, +0.84 comes from the electrons with the atoms held, and −0.65 from the atoms' shifts.", "A plate's most nearly longitudinal thickness vibration has a coupling k² of up to 0.3%, with the plate's normal along (x, y, z) = (0.58, 0.58, 0.58). Along it, the static permittivity with the cell held is 15.0, and the stiffness against stretching is 88 GPa. A shear thickness vibration's k² is up to 0.7%, with the normal along (x, y, z) = (0.70, 0.00, 0.71). Its motion is along (x, y, z) = (0.00, 1.00, 0.00), with an e of 0.17 C/m² in size and a stiffness at zero field of 29.4 GPa. The static permittivity along that normal is 14.9.", "In a film that its substrate holds in the plane, the transverse coefficient e₃₁,f, which is the charge on its faces for a stretch in the plane, is up to 0.18 C/m² in size, with the film's normal along c. With that normal, e₃₁,f is −0.18 C/m² for a stretch along (x, y, z) = (0.71, −0.71, 0.00), against +0.18 for one across that. Of the −0.18, −0.73 comes from the electrons with the atoms held, and +0.55 from the atoms' shifts, to which the vibration at 127 cm⁻¹ (53% Te and 47% In, by kinetic energy) gives +0.33. The harvesting figure e₃₁,f²/ε is up to 0.25 GPa, with the normal along c, where the film's relative permittivity is 14.5.", "In size, the largest longitudinal d is 3.3 pC/N, along (x, y, z) = (0.58, 0.58, 0.58). The largest voltage coefficient g of a plate with electrodes on its faces, which is d over the free crystal's permittivity, both along its normal, is 24.3 mV m/N, along (x, y, z) = (0.57, 0.57, 0.58). The largest shear coefficient of any cut is 6.0 pC/N in size, with the field along c, and the shear in the plane normal to the field. The crystal isn't polar, so an equal pressure on all sides gives no polarisation.", "The electrons' and the atoms' parts largely cancel, so e and the figures that follow from it are rough.", "A run warned that its k-mesh is coarse for the Berry phase, since the states at two neighbouring points overlap by only 0.78. So e and the figures that follow from it may be off, by an amount that we haven't tested."]}, "run_times": {"this_property": ["r²SCAN+rVV10 finite-difference Γ-point phonons with their ground state (8 atoms, 5×5×5 k-mesh): 45 s on 16 vCPUs (AMD EPYC).", "r²SCAN DFPT permittivity and Born charges with their ground state (8 atoms, 5×5×5 k-mesh, 7×7×7 k-mesh for the density and further k-points of its own for the field's response): 91 s on 16 vCPUs (AMD EPYC).", "r²SCAN+rVV10 single point with Berry-phase polarisation, 2 runs (8 atoms, 7×7×7 k-mesh): 24 to 34 s each on 4 vCPUs (AMD EPYC).", "r²SCAN+rVV10 single point with Berry-phase polarisation, 3 runs (8 atoms, 7×7×7 k-mesh): 10 to 14 s each on 16 vCPUs (AMD EPYC), summing to 37 s.", "Together these used 50 vCPU-minutes."]}}